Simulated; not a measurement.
{"formula": "RbLiPbCl4", "space_group": "P2_1/m", "property": "refractive index and optical absorption", "method": {"name": "r²SCAN with spin–orbit coupling, by independent particles, with the shift that would give HSE06's gap without the coupling, and without excitons, local fields or phonons", "program": "dft", "known_error": "In our tests it missed 15 measured gaps of compounds of Tl, Pb or Bi by 0.4 eV on average, mostly too low, and eight refractive indices were 4% too high."}, "notes": ["Each transition is smeared by 0.1 eV, which limits how well an onset is placed.", "If this is a halide perovskite, its gap with the coupling is far too narrow: in our tests by 0.5 eV with germanium, and in static cubic cells by 1.1 to 2.1 with tin and 1.5 with lead.", "The remaining notes are on the crystal's structure and ground state.", "Without spin–orbit coupling, the gap in r²SCAN+rVV10 of a halide of Tl or Pb is typically about 10% too narrow.", "With spin–orbit coupling a gap in r²SCAN+rVV10 is usually too narrow, so it needn't be nearer the real one than the gap without."], "structure": {"cell": {"a": 6.638, "b": 6.803, "c": 8.874, "beta": 109.5}, "sites": [["Rb", "2e", 0.2357, 0.25, 0.4353], ["Li", "2e", 0.7185, 0.25, 0.8116], ["Pb", "2e", 0.2724, 0.25, 0.9461], ["Cl", "2e", 0.9186, 0.25, 0.6472], ["Cl", "2e", 0.9268, 0.25, 0.0752], ["Cl", "4f", 0.48, 0.5052, 0.7736]], "relaxed_in": "r²SCAN+rVV10", "starting_structure": "a calculated one from the Alexandria database"}, "values": {"refractive_index_at_long_wavelengths": 1.85, "electronic_permittivity": 3.44, "refractive_index_at_589_nm": 1.91, "refractive_index_at_589_nm_by_polarisation": {"along b": 1.86, "at 30° from a": 1.91, "at 11° from c": 1.95}, "birefringence_at_long_wavelengths": 0.076, "birefringence_at_589_nm": 0.083, "abbe_number": 22, "onset_of_direct_absorption_at_1_per_μm_eV": 4.39, "onset_above_band_gap_eV": 0.03, "onset_of_direct_absorption_at_10_per_μm_eV": 4.41, "direct_absorption_at_589_nm_per_μm": 0, "efficiency_of_an_ideal_solar_cell_0.5_μm_thick_by_direct_absorption_percent": 0.0}, "ground_state": {"method": "r²SCAN+rVV10", "program": "dft", "energy_above_hull_meV_per_atom": 37, "magnetic_order": "none"}, "notes_on_the_results": {"notes": ["Every transition is moved up by 0.57 eV, which without the coupling would make the least direct gap 5.06 eV, as in HSE06. The coupling narrows r²SCAN's least direct gap by 0.68 eV, to 3.82 eV, which the shift makes 4.39 eV. It narrows r²SCAN's band gap by 0.62 eV, and the same change turns the 4.98 eV in HSE06 into 4.36 eV.", "All polarisations reach 1 per μm together, at 4.39 eV.", "Up to 11 eV, the mean ε₂, smoothed by 0.1 eV, has peaks of 2.7 at 4.6 eV, 3.3 at 5.5 eV, 3.3 at 6.2 eV and 4.4 at 7.1 eV.", "Without the coupling, by the same functional and shift, absorption would reach 1 per μm at 5.06 eV, which is 0.08 eV above its band gap of 4.98 eV; the spread between polarisations would be 0.29 eV; the index at 589 nm would be 1.87; the Abbe number would be 26.9; a film's efficiency would be 0.0%."]}, "run_times": {"this_property": ["r²SCAN single point, 2 runs (14 atoms): 5 s (24 k-points) and 9 s (96 k-points) on 4 vCPUs (AMD EPYC).", "r²SCAN single point with band energies, 2 runs (14 atoms, 24 k-points): 5 s (bands at 49 k-points) and 7 s (bands at 86 k-points) on 16 vCPUs (AMD EPYC).", "r²SCAN single point with band energies (14 atoms, 24 k-points, bands at 17 k-points): 5 s on 4 vCPUs (AMD EPYC).", "HSE06 single point with band energies (14 atoms, 18 k-points, bands at 11 k-points): 22 s on 16 vCPUs (Intel Xeon).", "r²SCAN+SOC single point with band energies (14 atoms, 24 k-points, with a search for the band edges over many further k-points): 15 s on 16 vCPUs (Intel Xeon).", "r²SCAN+SOC single point with independent-particle optics (14 atoms, 24 k-points, 648-point k-mesh for the optics, 244 bands): 14 min on 16 vCPUs (Intel Xeon).", "r²SCAN single point with independent-particle optics (14 atoms, 24 k-points, 648-point k-mesh for the optics, 122 bands): 29 s on 16 vCPUs (AMD EPYC).", "r²SCAN single point with independent-particle optics (14 atoms, 48 k-points, 24-point k-mesh for the optics, 122 bands, k·p interpolation between the k-points): 32 s on 4 vCPUs (AMD EPYC).", "Together these used 4.3 vCPU-hours."]}}